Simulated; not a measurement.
{"material": "NiAl(110) on Ti₂N(111) (anti-rutile structure)", "family": "metal films on conducting carbides and nitrides", "design": {"metal": "NiAl(110)", "substrate": "Ti2N(111)"}, "interface": "NiAl(110) on Ti₂N(111) (anti-rutile structure)", "metal_structure": "caesium chloride", "model": "A clean film on a clean face, at 0 K. It is strained to a common cell with at least six of its atoms to a layer, and never to a smaller one or a multiple of that, even where the two lattices match, so it usually meets the face at many different sites. The work of adhesion is the work to part them, or twice the metal's surface energy if that is less. The contact angle follows from it by the Young–Dupré equation.", "method": "r²SCAN+rVV10 with PAW at 450 eV, in the DFT code. The learned potential PET-MAD searched for the face's reconstruction and the film's placing, and DFT relaxed the lowest that it found, with the ceramic's lower half held and the film's outer layers rigid. There is no dipole correction. Each material's crystal and surface energy, and an insulator's band edges, were calculated once beforehand, and aren't among this design's timed runs.", "check_against_measurements": {"summary": "The work of adhesion was compared with published wetting, mostly read at second hand (Samsonov 1980, Xiao 1996, Nicholas 1998, Frage 2002, and others). Nearly all is of liquid drops, whose works were divided by 0.78, the median ratio of the liquids' measured tensions to the calculated surface energies. Only six pairs on these crystals were scored, too few for a verdict. Changes between Ag, Cu, Co and Ni on TiN were 0.89 J/m² off, against 1.68 for predicting none. The one change of substrate was 2.7 J/m² off, against a single doubtful angle for Co on ZrN, so the least change is supported only for a change of metal. On TiN and TiC, Ag, Cu, Co and Sn came out 0.5 to 1.2 J/m² too high. Pairs that reacted in the laboratory or were disputed were left out, though some are allowed here, such as Co on TiC. The angle was not scored, and the height is unchecked. Those six are all on the rock salt structure. Two that were found later, Cu on Mo₂C and Ag on Ti₂SnC, were missed by 0.1 and 0.2 J/m². The second was calculated to wet fully, so its value is just twice silver's surface energy. The other structures are unchecked, as are films of Sb, Bi and compounds.", "properties": {"work of adhesion": {"bar": "missed, with an error in a change of 1.30 J/m² where at most 0.45 was allowed, on 4 independent changes where 8 were needed", "least_change_taken_as_resolved": "1.5 J/m²"}}}, "warnings": ["The film is perfectly ordered, and none of its elements is let gather at a face. Its contact angle is only formal."], "work_of_adhesion_J_per_m2": 2.72, "work_to_part_J_per_m2": 2.72, "work_to_part_before_sides_relax_J_per_m2": 3.48, "work_to_part_by_PET_MAD_J_per_m2": 2.29, "contact_angle_degrees": 69, "metal_surface_energy_J_per_m2": 2.0, "ceramic_surface_energy_mean_of_both_faces_J_per_m2": 2.54, "first_layer_above_highest_ceramic_atom_angstrom": 2.11, "first_layer_to_nearest_ceramic_atom": {"Al–Ti": {"least_angstrom": 2.56, "mean_angstrom": 2.76}, "Al–N": {"least_angstrom": 2.16, "mean_angstrom": 2.98}, "Ni–Ti": {"least_angstrom": 2.45, "mean_angstrom": 2.59}, "Ni–N": {"least_angstrom": 2.01, "mean_angstrom": 2.9}}, "in_the_top_angstrom_of_a_cell_of_the_bare_face": "2 N and 4 Ti", "area_angstrom2": 96.3, "film_principal_strains": [0.0555, -0.0123], "angle_as_laid_between_film_shortest_in_plane_bond_and_face_shortest_repeat_degrees": 16.4, "k_mesh": [5, 2, 1], "crystals": ["Ti₂N is indexed in P42/mnm, with a = 4.925 Å, c = 3.019 Å, as DFT relaxed it. It started from the Crystallography Open Database's entry 1100031, which PET-MAD relaxed first.", "NiAl is indexed in Pm-3m, with a = 2.857 Å, as DFT relaxed it. It started from the Crystallography Open Database's entry 9008802, which PET-MAD relaxed first."], "structure_relaxed_by_PET_MAD": {"cell_angstrom": [[5.776, 0.0, 0.0], [-1.044, 16.671, 0.0], [0.0, 0.0, 26.446]], "elements": ["Ti", "Ti", "Ti", "Ti", "Ti", "Ti", "Ti", "Ti", "Ti", "N", "N", "N", "Ti", "Ti", "Ti", "N", "N", "N", "Ti", "Ti", "Ti", "N", "N", "N", "Ti", "Ti", "Ti", "Ti", "Ti", "Ti", "Ti", "Ti", "Ti", "N", "N", "N", "Ti", "Ti", "Ti", "Ti", "Ti", "Ti", "Ti", "Ti", "Ti", "N", "N", "N", "Ti", "Ti", "Ti", "N", "N", "N", "Ti", "Ti", "Ti", "Ti", "Ti", "Ti", "Ti", "Ti", "Ti", "N", "N", "N", "Ti", "Ti", "Ti", "N", "N", "N", "Al", "Al", "Al", "Al", "Al", "Al", "Al", "Al", "Ni", "Ni", "Ni", "Ni", "Ni", "Ni", "Ni", "Ni", "Al", "Al", "Al", "Al", "Al", "Al", "Al", "Al", "Ni", "Ni", "Ni", "Ni", "Ni", "Ni", "Ni", "Ni", "Al", "Al", "Al", "Al", "Al", "Al", "Al", "Al", "Ni", "Ni", "Ni", "Ni", "Ni", "Ni", "Ni", "Ni", "Al", "Al", "Al", "Al", "Al", "Al", "Al", "Al", "Ni", "Ni", "Ni", "Ni", "Ni", "Ni", "Ni", "Ni"], "positions_angstrom": [[2.951, 2.21, 5.558], [4.528, 7.767, 5.558], [0.329, 13.324, 5.558], [0.097, 2.614, 5.78], [1.674, 8.171, 5.78], [3.251, 13.728, 5.78], [4.093, 4.924, 5.756], [-0.106, 10.481, 5.756], [1.471, 16.038, 5.756], [1.325, 1.003, 5.5], [2.902, 6.56, 5.5], [4.48, 12.117, 5.5], [1.266, 5.348, 5.914], [2.843, 10.905, 5.914], [4.42, 16.462, 5.914], [4.2, 3.179, 6.795], [0.001, 8.736, 6.795], [1.578, 14.293, 6.795], [1.386, 1.049, 7.736], [2.963, 6.606, 7.736], [4.54, 12.163, 7.736], [1.295, 5.35, 7.95], [2.872, 10.907, 7.95], [4.45, 16.464, 7.95], [4.272, 1.461, 7.94], [0.072, 7.018, 7.94], [1.65, 12.575, 7.94], [2.548, 3.717, 7.915], [4.126, 9.274, 7.915], [-0.073, 14.831, 7.915], [5.421, 4.132, 8.15], [1.222, 9.689, 8.15], [2.799, 15.246, 8.15], [2.622, 1.981, 9.091], [4.199, 7.538, 9.091], [0.0, 13.095, 9.091], [1.453, 5.346, 10.023], [3.023, 10.891, 10.014], [4.599, 16.45, 10.031], [2.773, 0.372, 10.413], [4.34, 5.91, 10.38], [0.14, 11.472, 10.355], [0.908, 2.483, 10.147], [2.48, 8.045, 10.17], [4.046, 13.615, 10.148], [5.526, 4.19, 10.232], [1.32, 9.744, 10.256], [2.894, 15.318, 10.261], [3.786, 3.075, 10.382], [-0.43, 8.641, 10.41], [1.15, 14.223, 10.373], [0.916, 0.881, 11.373], [2.454, 6.456, 11.406], [4.073, 12.0, 11.361], [-0.121, 4.115, 12.279], [1.448, 9.674, 12.336], [2.96, 15.224, 12.383], [2.919, 4.821, 12.592], [4.492, 10.428, 12.609], [0.28, 15.968, 12.676], [4.937, 1.307, 12.419], [0.672, 6.892, 12.461], [2.28, 12.437, 12.322], [3.949, 3.074, 12.506], [-0.325, 8.661, 12.528], [1.23, 14.188, 12.393], [2.175, 2.051, 12.648], [3.715, 7.569, 12.716], [-0.473, 13.135, 12.652], [4.74, 5.835, 12.484], [0.58, 11.415, 12.568], [3.162, 0.319, 12.6], [2.373, 17.266, 14.751], [2.633, 13.436, 14.912], [2.835, 9.283, 14.803], [1.987, 21.758, 15.174], [5.229, 17.604, 14.869], [5.447, 13.379, 15.22], [5.725, 9.009, 14.771], [4.906, 21.813, 14.91], [3.358, 19.666, 14.595], [4.179, 15.399, 14.624], [4.064, 11.419, 14.869], [4.353, 7.08, 15.166], [0.536, 19.857, 14.774], [0.976, 15.367, 15.156], [1.026, 11.315, 14.614], [1.679, 7.122, 14.785], [2.132, 19.604, 16.842], [2.498, 15.442, 16.925], [2.643, 11.279, 16.857], [2.896, 7.154, 16.988], [5.0, 19.624, 16.85], [5.267, 15.488, 16.965], [5.577, 11.254, 16.881], [5.891, 7.12, 16.933], [3.719, 17.566, 16.882], [3.954, 13.332, 17.023], [4.254, 9.219, 16.872], [3.504, 21.707, 16.976], [0.879, 17.522, 16.882], [1.182, 13.358, 16.988], [1.365, 9.22, 16.87], [0.528, 21.676, 17.007], [2.29, 17.537, 18.926], [2.551, 13.369, 18.926], [2.812, 9.202, 18.926], [2.029, 21.705, 18.926], [5.178, 17.537, 18.926], [5.439, 13.369, 18.926], [5.7, 9.202, 18.926], [4.917, 21.705, 18.926], [3.603, 19.621, 18.926], [3.864, 15.453, 18.926], [4.125, 11.286, 18.926], [4.386, 7.118, 18.926], [0.715, 19.621, 18.926], [0.976, 15.453, 18.926], [1.237, 11.286, 18.926], [1.498, 7.118, 18.926], [2.159, 19.621, 20.946], [2.42, 15.453, 20.946], [2.681, 11.286, 20.946], [2.942, 7.118, 20.946], [5.047, 19.621, 20.946], [5.308, 15.453, 20.946], [5.569, 11.286, 20.946], [5.83, 7.118, 20.946], [3.734, 17.537, 20.946], [3.995, 13.369, 20.946], [4.256, 9.202, 20.946], [3.473, 21.705, 20.946], [0.845, 17.537, 20.946], [1.106, 13.369, 20.946], [1.368, 9.202, 20.946], [0.584, 21.705, 20.946]]}, "structure_relaxed_by_DFT": {"cell_angstrom": [[5.776, 0.0, 0.0], [-1.044, 16.671, 0.0], [0.0, 0.0, 26.446]], "elements": ["Ti", "Ti", "Ti", "Ti", "Ti", "Ti", "Ti", "Ti", "Ti", "N", "N", "N", "Ti", "Ti", "Ti", "N", "N", "N", "Ti", "Ti", "Ti", "N", "N", "N", "Ti", "Ti", "Ti", "Ti", "Ti", "Ti", "Ti", "Ti", "Ti", "N", "N", "N", "Ti", "Ti", "Ti", "Ti", "Ti", "Ti", "Ti", "Ti", "Ti", "N", "N", "N", "Ti", "Ti", "Ti", "N", "N", "N", "Ti", "Ti", "Ti", "Ti", "Ti", "Ti", "Ti", "Ti", "Ti", "N", "N", "N", "Ti", "Ti", "Ti", "N", "N", "N", "Al", "Al", "Al", "Al", "Al", "Al", "Al", "Al", "Ni", "Ni", "Ni", "Ni", "Ni", "Ni", "Ni", "Ni", "Al", "Al", "Al", "Al", "Al", "Al", "Al", "Al", "Ni", "Ni", "Ni", "Ni", "Ni", "Ni", "Ni", "Ni", "Al", "Al", "Al", "Al", "Al", "Al", "Al", "Al", "Ni", "Ni", "Ni", "Ni", "Ni", "Ni", "Ni", "Ni", "Al", "Al", "Al", "Al", "Al", "Al", "Al", "Al", "Ni", "Ni", "Ni", "Ni", "Ni", "Ni", "Ni", "Ni"], "positions_angstrom": [[2.951, 2.21, 5.558], [4.528, 7.767, 5.558], [0.329, 13.324, 5.558], [0.097, 2.614, 5.78], [1.674, 8.171, 5.78], [3.251, 13.728, 5.78], [4.093, 4.924, 5.756], [-0.106, 10.481, 5.756], [1.471, 16.038, 5.756], [1.325, 1.003, 5.5], [2.902, 6.56, 5.5], [4.48, 12.117, 5.5], [1.266, 5.348, 5.914], [2.843, 10.905, 5.914], [4.42, 16.462, 5.914], [4.2, 3.179, 6.795], [0.001, 8.736, 6.795], [1.578, 14.293, 6.795], [1.386, 1.049, 7.736], [2.963, 6.606, 7.736], [4.54, 12.163, 7.736], [1.295, 5.35, 7.95], [2.872, 10.907, 7.95], [4.45, 16.464, 7.95], [4.272, 1.461, 7.94], [0.072, 7.018, 7.94], [1.65, 12.575, 7.94], [2.548, 3.717, 7.915], [4.126, 9.274, 7.915], [-0.073, 14.831, 7.915], [5.421, 4.132, 8.15], [1.222, 9.689, 8.15], [2.799, 15.246, 8.15], [2.622, 1.981, 9.091], [4.199, 7.538, 9.091], [0.0, 13.095, 9.091], [1.441, 5.363, 10.022], [3.009, 10.909, 10.018], [4.585, 16.458, 10.025], [2.739, 0.335, 10.357], [4.315, 5.881, 10.338], [0.117, 11.443, 10.323], [0.928, 2.48, 10.16], [2.496, 8.038, 10.162], [4.075, 13.614, 10.153], [5.529, 4.186, 10.226], [1.32, 9.739, 10.244], [2.897, 15.308, 10.243], [3.816, 3.035, 10.361], [-0.398, 8.601, 10.386], [1.182, 14.18, 10.353], [0.937, 0.861, 11.375], [2.481, 6.45, 11.412], [4.105, 11.999, 11.368], [-0.111, 4.079, 12.267], [1.45, 9.652, 12.298], [2.967, 15.204, 12.357], [2.956, 4.789, 12.575], [4.488, 10.396, 12.594], [0.283, 15.935, 12.669], [4.956, 1.274, 12.405], [0.718, 6.863, 12.47], [2.332, 12.391, 12.367], [3.96, 3.035, 12.494], [-0.307, 8.624, 12.535], [1.27, 14.157, 12.393], [2.188, 2.022, 12.643], [3.746, 7.529, 12.732], [-0.418, 13.114, 12.654], [4.769, 5.804, 12.488], [0.59, 11.391, 12.583], [3.161, 0.289, 12.615], [2.338, 17.234, 14.748], [2.55, 13.429, 14.926], [2.784, 9.242, 14.768], [1.904, 21.715, 15.142], [5.2, 17.566, 14.857], [5.368, 13.343, 15.199], [5.676, 8.968, 14.746], [4.798, 21.797, 14.904], [3.285, 19.63, 14.519], [4.128, 15.371, 14.594], [3.976, 11.412, 14.809], [4.276, 7.047, 15.146], [0.417, 19.856, 14.673], [0.909, 15.326, 15.12], [0.952, 11.288, 14.557], [1.605, 7.082, 14.804], [2.063, 19.571, 16.778], [2.434, 15.428, 16.89], [2.58, 11.251, 16.814], [2.832, 7.131, 16.968], [4.942, 19.599, 16.802], [5.204, 15.459, 16.934], [5.514, 11.226, 16.835], [5.818, 7.112, 16.905], [3.665, 17.545, 16.858], [3.891, 13.293, 17.003], [4.189, 9.197, 16.85], [3.424, 21.693, 16.967], [0.823, 17.484, 16.882], [1.106, 13.347, 16.978], [1.304, 9.2, 16.828], [0.453, 21.662, 16.97], [2.226, 17.52, 18.89], [2.487, 13.353, 18.89], [2.748, 9.185, 18.89], [1.965, 21.688, 18.89], [5.114, 17.52, 18.89], [5.376, 13.353, 18.89], [5.637, 9.185, 18.89], [4.854, 21.688, 18.89], [3.54, 19.604, 18.89], [3.801, 15.436, 18.89], [4.062, 11.269, 18.89], [4.323, 7.101, 18.89], [0.652, 19.604, 18.89], [0.913, 15.436, 18.89], [1.174, 11.269, 18.89], [1.435, 7.101, 18.89], [2.096, 19.604, 20.91], [2.357, 15.436, 20.91], [2.618, 11.269, 20.91], [2.879, 7.101, 20.91], [4.984, 19.604, 20.91], [5.245, 15.436, 20.91], [5.506, 11.269, 20.91], [5.767, 7.101, 20.91], [3.67, 17.52, 20.91], [3.932, 13.353, 20.91], [4.192, 9.185, 20.91], [3.409, 21.688, 20.91], [0.782, 17.52, 20.91], [1.043, 13.353, 20.91], [1.304, 9.185, 20.91], [0.521, 21.688, 20.91]]}, "run_times": ["search of a film's placings with PET-MAD (136 atoms): 144 s on 16 vCPUs (AMD EPYC).", "r²SCAN+rVV10 relaxation of a slab, 5 runs (64 to 136 atoms): 54 to 490 s each on 16 vCPUs (AMD EPYC)."]}